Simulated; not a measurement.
{"formula": "Sr3CaNi2", "space_group": "C2/m", "property": "Bader charges", "method": {"name": "r²SCAN+rVV10, with Bader's analysis of the density", "program": "our DFT code", "known_error": "In our tests on over 100 crystals, our DFT code's and VASP's mean charges of an element differed by 0.01 e in the median, and by about 0.3 e at most, in perchlorates, where our DFT code's match a calculation with all the electrons."}, "notes": ["Sites are numbered by element in the order of the structure's list, and are given only where an element's atoms differ by 0.05 e or more.", "A Bader charge is not an oxidation state: in a salt it's usually smaller, and in an alloy it also counts how the atoms share the space.", "Our own script averages the atoms' charges, and gives any maximum of the density on a bond between two like atoms of a non-metal or metalloid to those atoms.", "Electrons between the atoms, as in an electride, count as an atom's unless the density has a maximum there."], "caution": "The crystal's structure or ground state is in some doubt; see the notes after the results.", "structure": {"cell": {"a": 18.445, "b": 4.116, "c": 12.957, "beta": 123.25}, "sites": [["Sr", "4i", 0.0883, 0, 0.4397], ["Sr", "4i", 0.0893, 0, 0.9496], ["Sr", "4i", 0.3349, 0, 0.2431], ["Ca", "4i", 0.3338, 0, 0.7312], ["Ni", "4i", 0.2598, 0, 0.4701], ["Ni", "4i", 0.2597, 0, 0.9711]], "relaxed_in": "r²SCAN+rVV10", "starting_structure": "a calculated one from the Alexandria database"}, "values": {"mean_charges_e": {"Sr": 0.81, "Ca": 0.69, "Ni": -1.56}, "charges_of_unlike_sites_e": {"Sr1": 0.77, "Sr2": 0.91, "Sr3": 0.75, "Ni1": -1.65, "Ni2": -1.47}, "mean_basin_volumes_Å3": {"Sr": 34.6, "Ca": 32.3, "Ni": 34.8}}, "ground_state": {"method": "r²SCAN+rVV10", "program": "our DFT code", "energy_above_hull_meV_per_atom": 62, "magnetic_order": "ferrimagnetic", "kind_of_order_is_decided_in_this_method": false}, "notes_on_the_results": {"notes": ["The remaining notes are on the crystal's structure and ground state.", "DFT often gives a metal weak moments that the real one lacks, so this one's may not be real.", "In its magnetic order, a distortion shifts atoms by up to 0.01 Å, which is averaged out in the structure that is given."]}, "run_times": {"this_property": ["Our DFT code, r²SCAN+rVV10 single point with Bader charges, with its SCF unconverged (24 atoms, 120 k-points, spin-polarised): 19 min on 16 vCPUs (AMD EPYC).", "Our DFT code, r²SCAN+rVV10 single point with Bader charges (24 atoms, 120 k-points, spin-polarised): 44 min on 32 vCPUs (AMD EPYC).", "Together these used 29 vCPU-hours."]}}